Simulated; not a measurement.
{"formula": "Li2PbNiO4", "space_group": "Imma", "property": "effective masses", "method": {"name": "r²SCAN+U without spin–orbit coupling or phonons, as the bare bands' conductivity masses, averaged over each edge's carriers at 300 K", "program": "The DFT code and BoltzTraP2 26.3.1", "known_error": "We have no test on magnets, whose masses depend strongly on the functional and the U."}, "notes": ["A carrier's mass is the harmonic mean over directions.", "The distance to the next band is the least at one k-point, among the states within 0.1 eV of the edge.", "Spin–orbit coupling on its heavy atoms can change the masses markedly.", "The moments are held in their order, which a real crystal may have lost at 300 K. Another order, even of nearly the same energy, can halve or double a heavy mass.", "Values are capped at 50 mₑ. A heavier mass is only rough, and the interpolation's noise can make it far too light.", "These masses can depend strongly on the U, and with the same U two codes differed by a quarter in one of our tests. Real carriers in such a crystal may hop as small polarons, which are left out.", "The remaining notes are on the crystal's structure and ground state.", "In our tests on oxides of divalent Mn or Ni, the gap in r²SCAN with a U was mostly too narrow, by up to 1.8 eV.", "r²SCAN+U can choose the wrong magnetic order, or give one to a crystal that really has none."], "caution": "Some of these results are doubtful; see the notes after them.", "structure": {"cell": {"a": 6.148, "b": 6.377, "c": 8.517}, "sites": [["Li", "4a", 0, 0, 0], ["Li", "4c", 0.25, 0.25, 0.25], ["Pb", "4b", 0, 0, 0.5], ["Ni", "4d", 0.25, 0.25, 0.75], ["O", "8h", 0, 0.0202, 0.748], ["O", "8i", 0.2507, 0.25, 0.9989]], "relaxed_in": "r²SCAN+U (U = 2.4 eV on Ni)", "starting_structure": "a calculated one from the Alexandria database"}, "values": {"electron_mass_mₑ": 0.46, "electron_masses_by_direction_mₑ": {"along b": 0.43, "along a": 0.46, "along c": 0.48}, "electron_density_of_states_mass_mₑ": 0.45, "effective_density_of_conduction_states_at_300_K_per_cm3": 7.5e+18, "distance_to_the_next_conduction_band_of_its_spin_eV": 1.4, "hole_mass_mₑ": 2.1, "hole_masses_by_direction_mₑ": {"along a": 0.7, "along b": 48, "along c": "over 50"}, "hole_density_of_states_mass_mₑ": 6.6, "effective_density_of_valence_states_at_300_K_per_cm3": 4.2e+20, "distance_to_the_next_valence_band_of_its_spin_eV": 0.13}, "ground_state": {"method": "r²SCAN+U", "program": "dft", "energy_above_hull_meV_per_atom": 20, "magnetic_order": "antiferromagnetic"}, "notes_on_the_results": {"notes": ["Holes: 0.70 mₑ along a, 47.8 along b and 630 along c, with a harmonic mean of 2.06. Their density-of-states mass, with all bands and valleys, is 6.56 mₑ. At the edge's own wavevector, the next band of its spin lies 0.19 eV lower. Among the states within 0.1 eV of the edge, that vertical distance falls to about 0.13 eV.", "The gap of these bands, 1.37 eV, is well under HSE06's, 2.31, but HSE06 can overstate the gaps of such compounds, so either may be the nearer.", "The magnetic cell is twice as large as the crystal's primitive cell. That folds the bands, so the next band can be the same one, brought from another wavevector."]}, "run_times": {"this_property": ["r²SCAN+U single point with band energies, 7 runs (32 atoms, 108 k-points, spin-polarised): from 23 s (bands at 1 k-point) to 2.8 min (bands at 320 k-points) on 16 vCPUs (Intel Xeon), summing to 7.8 min.", "BoltzTraP2, band interpolation and Boltzmann transport (32 atoms, 8 bands, 421 irreducible k-points): 14 s on 4 vCPUs (AMD EPYC).", "Together these used 2.1 vCPU-hours."]}}